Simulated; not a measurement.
{"formula": "PrIr2B2", "space_group": "Fddd", "property": "Raman spectrum", "method": {"name": "harmonic modes at Γ, from force constants by perturbation theory in r²SCAN", "program": "Our DFT code, with our own scripts for the modes and their symmetries", "known_error": "In our tests on 8 metals, half of 23 measured Raman lines were met within 2.1%, but three were 13 to 15% off."}, "notes": ["Only a few kinds of bond are examined in naming a mode's motion, so it may also stretch others.", "The lines' areas aren't calculated.", "The k-points can move a metal's low modes far: in our tests a denser mesh raised one by half in one metal, and made a large imaginary one real in another.", "Our tests of these vibrations against measurement had no crystal with a partly filled 4f shell in the core.", "The values leave out spin–orbit coupling.", "The remaining notes are on the crystal's structure and ground state.", "Pr is calculated as trivalent, with its 4f electrons held in the core, so their moment and levels are left out. Its PAW file is pslibrary's, regenerated with an added f projector that was set by agreement with VASP.", "The ground state's values with spin–orbit coupling are our DFT code's without it, plus the changes that VASP finds in r²SCAN, since our DFT code can't add it with our PAW files that hold 4f electrons in the core."], "caution": "Some of these results are doubtful; see the notes after them.", "structure": {"origin_choice": 2, "cell": {"a": 6.072, "b": 9.417, "c": 10.595}, "sites": [["Pr", "8a", 0.125, 0.125, 0.125], ["Ir", "16g", 0.125, 0.125, 0.4947], ["B", "16f", 0.125, 0.4469, 0.125]], "relaxed_in": "r²SCAN", "starting_structure": "a calculated one from the Materials Project"}, "values": {"lines_allowed_by_symmetry": 15, "strongest_line_cm-1": null, "strongest_line_percent_of_area": null, "strongest_line_efficiency_1e-9_per_cm_per_sr": null, "total_efficiency_1e-9_per_cm_per_sr": null, "lines": [{"frequency_cm-1": 100, "symmetry": "B1g", "kinetic_energy_and_motion": "Pr 86%"}, {"frequency_cm-1": 112, "symmetry": "B3g", "kinetic_energy_and_motion": "Pr 70%, Ir 29%"}, {"frequency_cm-1": 119, "symmetry": "B3g", "kinetic_energy_and_motion": "Ir 76%, Pr 23%"}, {"frequency_cm-1": 126, "symmetry": "B1g", "kinetic_energy_and_motion": "Ir 86%"}, {"frequency_cm-1": 127, "symmetry": "B2g", "kinetic_energy_and_motion": "Pr 74%, Ir 26%"}, {"frequency_cm-1": 153, "symmetry": "B2g", "kinetic_energy_and_motion": "Ir 74%, Pr 25%"}, {"frequency_cm-1": 181, "symmetry": "Ag", "kinetic_energy_and_motion": "Ir 99%"}, {"frequency_cm-1": 185, "symmetry": "B3g", "kinetic_energy_and_motion": "Ir 91%"}, {"frequency_cm-1": 208, "symmetry": "B2g", "kinetic_energy_and_motion": "Ir 98%"}, {"frequency_cm-1": 318, "symmetry": "B3g", "kinetic_energy_and_motion": "B 98%"}, {"frequency_cm-1": 335, "symmetry": "B1g", "kinetic_energy_and_motion": "B 99%"}, {"frequency_cm-1": 472, "symmetry": "B2g", "kinetic_energy_and_motion": "B 98%; stretches Ir–B"}, {"frequency_cm-1": 534, "symmetry": "Ag", "kinetic_energy_and_motion": "B 99%; stretches Ir–B"}, {"frequency_cm-1": 707, "symmetry": "B3g", "kinetic_energy_and_motion": "B 98%; stretches Ir–B"}, {"frequency_cm-1": 801, "symmetry": "B1g", "kinetic_energy_and_motion": "B 100%; stretches Ir–B"}], "optical_modes_by_where_symmetry_allows_them": {"Raman": "2Ag + 4B1g + 4B2g + 5B3g", "infrared": "3B1u + 3B2u + 4B3u", "neither Raman nor infrared": "2Au"}}, "ground_state": {"method": "r²SCAN", "program": "our DFT code", "energy_above_hull_meV_per_atom": 0, "magnetic_order_without_4f_moments": "none"}, "notes_on_the_results": {"notes": ["In r²SCAN the crystal has no gap, so any laser would be in resonance.", "A separate calculation of its harmonic spectrum, by frozen waves, found no imaginary mode at its own wavevectors."]}, "run_times": {"this_property": ["Our DFT code, r²SCAN DFPT Γ-point phonons with their ground state (10 atoms, 576 k-points): 17 min on 16 vCPUs (Intel Xeon)."]}}